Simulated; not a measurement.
{"formula": "La5Ni2In", "space_group": "I4/mcm", "property": "relaxed structure and formation energy", "method": {"name": "r²SCAN", "program": "dft", "known_error": "On alloys and other crystals with few anions or none in our tests, it missed measured formation enthalpies by 0.05 eV per atom and volumes by 1.5% on average. Its competing phases and elements may have used any of our builds. Put on one zero, their energies agreed within 0.13 meV per atom in nine of ten, but about one magnetic run in fifty ended in another state."}, "notes": ["A learned potential took the relaxation's first steps, and DFT finished it. No distortion of lower symmetry was looked for, except any that an order of spins or orbitals brings, so the crystal may be unstable against one.", "The hull is built from a list of measured and predicted phases of these elements, in the same method. Most of those were relaxed by a learned potential and then loosely by DFT, which in a few left the potential's cell as it was.", "In our tests the cohesive energies of 22 transition metals missed by 0.4 eV per atom on average, and a compound carries its elements' errors in proportion.", "The states at the Fermi level are averaged over about 0.1 eV.", "A label such as La1 counts that element's sites, in the structure's order.", "The formation energy is relative to double hcp La, ferromagnetic fcc Ni and tetragonal In.", "Our list of phases has no other structure of this formula, so none was compared."], "caution": "Some of these results are doubtful; see the notes after them.", "values": {"formation_energy_eV_per_atom": -0.315, "energy_above_hull_meV_per_atom": 38, "cohesive_energy_eV_per_atom": 4.24, "band_gap_eV": 0.0, "states_at_fermi_level_per_eV_per_atom": 0.86, "unenhanced_sommerfeld_coefficient_mJ_per_K2_per_mol_of_atoms": 2.02, "density_g_per_cm3": 6.76, "volume_Å3_per_atom": 28.46, "magnetic_order": "ferromagnetic", "kind_of_order_is_decided_in_this_method": false, "net_moment_μB_per_formula_unit": 0.53, "dimensions_of_bonding": 3, "is_polar": false, "nearest_neighbours_Å": {"Ni–Ni": 2.8, "La–Ni": 2.95, "La–In": 3.45}, "neighbours": {"La1": "4 Ni at 3.22 Å, 2 In at 3.46 Å and 8 La at 3.59 Å", "La2": "3 Ni (2 at 2.95 and 1 at 3.15 Å), 2 In at 3.45 Å and 5 La (3 at 3.59, 1 at 3.75 and 1 at 3.83 Å)", "Ni": "1 Ni at 2.80 Å and 8 La (4 at 2.95, 2 at 3.15 and 2 at 3.22 Å)", "In": "10 La (8 at 3.45 and 2 at 3.46 Å)"}, "lowest_mixture_of_other_formulas": [{"formula": "La12Ni6In", "space_group": "Im-3", "share_of_atoms": 0.687, "formation_energy_eV_per_atom": -0.293, "structure_is_by_analogy": true}, {"formula": "La8NiIn3", "space_group": "P6_3mc", "share_of_atoms": 0.229, "formation_energy_eV_per_atom": -0.447, "structure_is_by_analogy": true}, {"formula": "La11Ni4In9", "space_group": "Cmmm", "share_of_atoms": 0.084, "formation_energy_eV_per_atom": -0.584, "structure_is_from": "the Materials Project"}], "energy_above_that_mixture_meV_per_atom": 38}, "structure": {"cell": {"a": 8.108, "c": 13.856}, "sites": [["La", "4c", 0, 0, 0], ["La", "16l", 0.1567, 0.6567, 0.1354], ["Ni", "8h", 0.3778, 0.8778, 0], ["In", "4a", 0, 0, 0.25]], "relaxed_in": "r²SCAN", "before_relaxation": {"source": "a calculated one from the Alexandria database", "space_group": "I4/mcm", "cell": {"a": 8.091, "c": 13.913}, "sites": [["La", "4c", 0, 0, 0], ["La", "16l", 0.1579, 0.6579, 0.1364], ["Ni", "8h", 0.3768, 0.8768, 0], ["In", "4a", 0, 0, 0.25]]}}, "notes_on_the_results": {"notes": ["In a separate calculation of its elastic constants at 0 K, a strain lowered the structure's energy, so it came out mechanically unstable. These values are for it undistorted.", "The relaxed crystal is itself among the listed phases, one built by analogy with a form of Er₅Ni₂In.", "The magnetic order is undecided, since the lowest states are too close to rank with confidence. DFT often gives a metal weak moments that the real one lacks, so this one's may not be real."]}, "run_times": {"relaxation_and_ground_state": ["The learned potential PET-OMat, first guess at the structure, which DFT may not use (16 atoms): 15 s on 4 vCPUs (AMD EPYC).", "r²SCAN single point, 7 runs (16 atoms): from 19 s (75 k-points, light settings) to 73 s (75 k-points, spin-polarised, light settings) on 4 vCPUs (AMD EPYC), summing to 6.0 min.", "r²SCAN single point, 5 runs (16 atoms, spin-polarised): from 22 s to 65 s (both of those: 75 k-points, light settings) on 16 vCPUs (AMD EPYC), summing to 4.0 min.", "r²SCAN relaxation, 2 runs (16 atoms): 19 s (200 k-points, 4 steps) and 46 s (5×5×5 k-mesh, spin-polarised, 5 steps) on 16 vCPUs (AMD EPYC).", "r²SCAN single point with band energies (16 atoms, 200 k-points, bands at 59 k-points, spin-polarised): 72 s on 16 vCPUs (AMD EPYC).", "Together these used 2.1 vCPU-hours."]}}